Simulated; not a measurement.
{"formula": "Ca3NiCu8", "space_group": "R-3m", "property": "orbital make-up of the electronic states", "method": {"name": "r²SCAN, with Löwdin's projections of the states", "program": "our DFT code", "known_error": "In our tests on 61 crystals, our DFT code and VASP agreed within 0.05 eV on a centre and 1 point on a share nine times in ten, but another choice of orbitals often changes a share by 10 to 60% of itself, and typically moves a centre by 0.1 eV, or by 0.3 for an early metal's d and 0.7 for a metal's p."}, "notes": ["Our DFT code projects the states on free atoms' orbitals, made orthogonal by Löwdin's method, and our own script averages over energy, so counts and shares are approximate.", "A shell's centre is the mean energy of the middle 80% of its filled states, over all its element's atoms, and its marks are the means around their 10% and 90% points. Its count includes its share of the bonds, so a formally empty shell has one too.", "Energies are from the Fermi level, and states are counted down to −12 eV. A shell may have gaps between its marks, so its centre is a mean and needn't be a level. Weight in a distant band can pull a mark far out, and the centre too.", "Densities of states are of both spins, and are converged to about 5%, except beside narrow peaks and in dips. Those at the Fermi level are averaged over about 0.1 eV, so beside a steep edge they take in its tail.", "The empty d shell of Ca is projected on for the shares, and not for the counts.", "The d shell of Ca is wide enough to take in part of the neighbours' states, so its weight at the Fermi level can be too high."], "caution": "Some of these results are doubtful; see the notes after them.", "structure": {"cell": {"a": 5.112, "c": 24.748}, "sites": [["Ca", "3a", 0, 0, 0], ["Ca", "6c", 0, 0, 0.1422], ["Ni", "3b", 0, 0, 0.5], ["Cu", "6c", 0, 0, 0.3319], ["Cu", "18h", 0.1647, 0.8353, 0.4146]], "relaxed_in": "r²SCAN", "starting_structure": "a calculated one from the Open Quantum Materials Database"}, "values": {"filled_shells": {"Ni 3d": {"electrons_per_atom": 9.1, "centre_eV": -1.49, "lower_mark_eV": -2.9, "upper_mark_eV": -0.8}, "Cu 3d": {"electrons_per_atom": 9.8, "centre_eV": -3.13, "lower_mark_eV": -4.1, "upper_mark_eV": -2.1}}, "states_at_the_fermi_level_per_eV_per_atom": 0.46, "mean_states_per_eV_per_atom_in_ranges_from_the_fermi_level": {"−1.5 to 0 eV": 0.7, "−0.3 to 0 eV": 0.44, "0 to 0.3 eV": 0.41, "0 to 1.5 eV": 0.48}, "shares_at_the_fermi_level_percent": {"Ca 3d": 21, "Cu 3d": 16, "Ni 3d": 12, "the rest": 51}, "states_at_the_fermi_level_per_eV_per_atom_of_its_element": {"Ca 3d": 0.39, "Ni 3d": 0.68, "Cu 3d": 0.11}}, "ground_state": {"method": "r²SCAN", "program": "our DFT code", "energy_above_hull_meV_per_atom": 8, "magnetic_order": "none"}, "notes_on_the_results": {"notes": ["Within 1.5 eV of the Fermi level the density of states, per eV and atom and averaged over about 0.1 eV, is highest (1.98) at −1.35 eV. It stays above half of that from −1.53 to −1.18 eV, which reaches beyond those 1.5 eV. Within 1.5 eV of the Fermi level it is lowest (0.30) at −0.65 eV.", "The rest of the states lies in shells that aren't named, such as most elements' outer s, or in no orbital, as between the atoms. At the Fermi level it is so large that the named shells are a poor description. Most metals' empty p shells aren't projected on, so their neighbours' counts and shares take in part of that weight."]}, "run_times": {"this_property": ["Our DFT code, r²SCAN single point with density of states, 2 runs (12 atoms, 8×8×8 k-mesh, 15×15×15 k-mesh for the density of states): 61 to 83 s each on 16 vCPUs (Intel Xeon).", "Of these, the runs added for the analysis of the shells (methods run: r²SCAN) used 16 vCPU-minutes.", "Of these, the runs added for the analysis of the Fermi level (methods run: r²SCAN) used 22 vCPU-minutes.", "A calculation may also rest on runs that weren't added for it."]}}